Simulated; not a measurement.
{"material": "A free film of β (C2/m) Ga2O3 with (010) faces, 5 layers of cations thick, at its crystal's own lattice, bare", "series": ["A free film of β (C2/m) Ga2O3 with (010) faces, at its crystal's own lattice, bare. What changes is the thickness."], "method": "Plane-wave PAW DFT in VASP 6.6.1, with static nuclei and a 600 eV cutoff, on a neutral periodic film of Ga20O30 with 14 Å of vacuum and a dipole correction. It was cut from the crystal's r²SCAN+rVV10 structure (indexed on a cell of 12.246, 3.042 and 5.813 Å at 90.0°, 103.8° and 90.0°), with a face of 5.813 × 12.242 Å at 76.3°. Energies are on a 3×1 k-mesh that is shifted off Γ. Levels are on a 4×2 one with Γ, which can miss a band's edge, and so are HSE06's energies, as differences from r²SCAN+rVV10's. One-shot HSE06 is HSE06's energy and levels on r²SCAN+rVV10's orbitals, without self-consistency. There is no vibrational energy, substrate or electrode. The learned potential PET-MAD, with an electrostatic term of ours, relaxed 1851 arrangements of a face on 4 cuts of the crystal, with the inside held, and then 129 whole films. It also relaxed 21 starts made from the forms that like films take at another thickness or strain, in a smaller cell or in a like compound. With steps from PET-MAD, r²SCAN+rVV10 relaxed 8 structures, and this is the lowest that keeps the phase. The others ended +0.49, +0.53, +0.84, +0.84, +0.91, -1.19 and -1.98 eV from it. No larger cell was searched, and no other phase unless this film or a like one fell into it. Every atom was free, with no symmetry. The other functionals' values are single points on that structure and on its crystal's. Quantum ESPRESSO's are from its version 7.5, on PseudoDojo's norm-conserving files at 90 Ry. By our own marks, a film keeps its phase if at most a twentieth of its middle layers' bonds break, as few are new, and as vectors they lie within 0.35 Å of the crystal's on average. A bond that moves by over 1.2 Å counts as broken.", "known_errors": ["r²SCAN+rVV10's bare surface energies, as means over Wulff shapes, against 17 measured on oxides, nearly all by calorimetry on powders: 28% off on average (our mark is 25%), and 7 are too large in size; the changes between them are 79% off (mark 50%), and 37 of 49 go the right way. This missed our marks. The measurements disagree too: monoclinic ZrO2 has 3.45 J/m² by its heat of solution (Radha et al., 2009), and 1.93 by that of adsorbing water (Drazin and Castro, 2015).", "r²SCAN+rVV10's shifts of the outer atoms, against 18 from diffraction on TiO2, Al2O3, MgO and ZnO: 64% off on average (our mark is 40%), and 12 are too large in size; 16 of 18 have the right sign. This missed our marks.", "The crystals' ionisation energies in HSE06, one-shot or self-consistent, against 9 from photoemission on oxides and GaN: 7% off on average (our mark is 10%), and 3 are too large in size; the changes between them are 71% off (mark 50%), and 24 of 27 go the right way. This missed our marks.", "A search with twice the effort, from another seed, found a lower form, by over 0.02 J/m², in 0 of 40 bare films that keep their phase. The largest gain was 0.00 J/m², or 0% of their mean surface energy.", "The records give the forms so found, but a film with no such start may have missed as much.", "In PBEsol, Quantum ESPRESSO's energies for each area differ from VASP's by 1.1% on average, in 82 of our bare films.", "On average over the 11 of our bare Ga2O3 films that had both, one-shot HSE06 differs from self-consistent HSE06 by 0.3% in the energy for each area, +0.09 eV (+1.2%) in the ionisation energy and +0.02 eV (+0.5%) in the gap."], "doubts": ["Some of these results are doubtful; see the notes after them."], "thickness_at_the_crystal's_density_nm": 0.76, "r²SCAN+rVV10_phase": "Of the 26 bonds that its middle has as cut, it has broken 0, and it has made 0 new. As vectors they lie 0.34 Å from the crystal's. The coordination there is 4.4. So it keeps its phase. It is only metastable, as another film that was found lies 1.98 eV a cell (99 meV per cation) lower in r²SCAN+rVV10, at the same lattice. Of the 60 bonds that that one's middle has as cut, it has broken 14, and it has made 4 new. As vectors they lie 0.84 Å from the crystal's. The coordination there is 4.4. So it has left its phase, as it was cut. Of the compound's crystals that we calculated, each turned and strained to fit, the nearest to its middle is β (C2/m), with the atoms a root-mean-square 0.90 Å off, and the next is α (corundum, R-3c), at 0.98 Å. That is no close fit.", "energies": {"about": "The film's energy over that of its crystal, for the area of its two faces, so it's their mean.", "surface_energy_J_per_m2": {"r²SCAN+rVV10": 1.871, "r²SCAN": 1.626, "PBEsol": 1.454, "LDA": 1.695, "one-shot HSE06": 1.435, "PBEsol in Quantum ESPRESSO": 1.467, "spread_as_percent_of_the_main_value": 23}, "the_compound's_usual_phase": "β (C2/m)", "the_film's_energy_over_that_phase's_crystal_meV_per_cation": {"r²SCAN+rVV10": 807.3, "r²SCAN": 701.6, "PBEsol": 627.5, "LDA": 731.6, "one-shot HSE06": 619.1}}, "r²SCAN+rVV10_stress": {"about": "The film's stress beyond its crystal's, as the mean of its two faces. It's positive where a face would shrink, and x is along the cell's first axis.", "surface_stress_N_per_m": {"xx": -0.07, "yy": 0.49, "xy": -1.02}}, "levels_eV": {"the_top's_vacuum_over_the_bottom's": {"r²SCAN+rVV10": 0.0, "r²SCAN": 0.0, "PBEsol": 0.0, "LDA": 0.0}, "about_the_edges": "Against the vacuum beside each face. The film's own edges are its last filled and first empty levels, wherever in the film they lie. The crystal's edges are those of the bulk, placed by the mean potential at the middle layers' cations, so they leave out surface states and confinement.", "the_film's_own_edges": {"r²SCAN+rVV10": {"top": {"ionisation_energy": 7.09, "electron_affinity": 4.62}, "bottom": {"ionisation_energy": 7.09, "electron_affinity": 4.62}, "gap": 2.47}, "one-shot HSE06": {"top": {"ionisation_energy": 7.94, "electron_affinity": 4.31}, "bottom": {"ionisation_energy": 7.94, "electron_affinity": 4.31}, "gap": 3.62}}, "the_crystal's_edges": {"r²SCAN+rVV10": {"top": {"ionisation_energy": 7.96, "electron_affinity": 5.02}, "bottom": {"ionisation_energy": 7.96, "electron_affinity": 5.02}, "gap": 2.93}, "one-shot HSE06": {"top": {"ionisation_energy": 8.8, "electron_affinity": 4.69}, "bottom": {"ionisation_energy": 8.8, "electron_affinity": 4.69}, "gap": 4.11}}, "a_triplet's_energy_over_this_state_in_r²SCAN+rVV10": "about 3.3. "}, "r²SCAN+rVV10_structure": {"about": "Coordinations are Hoppe's effective ones, with their weighted bond lengths. An anion's charge is Bader's, with its hydrogens'. A face's anions are those down to 1.2 Å under its outer layer of cations.", "space_group_within_0.05_A": "P-1", "its_cut_leaves_two_like_faces": true, "the_crystal": {"coordination": 4.9, "bond_A": 1.931, "bader_charge_e": 1.95, "anions": ["4 O on 3 cations at 1.89 Å, -1.30 e", "2 O on 4 cations at 2.01 Å, -1.30 e"]}, "layers_of_cations_from_the_top": {"coordination": [3.9, 4.5, 4.4, 4.5, 3.9], "bond_A": [1.872, 1.902, 1.908, 1.902, 1.872], "bader_charge_e": [1.89, 1.94, 1.93, 1.94, 1.89]}, "each_face's_anions_and_any_foreign_ones_inside": {"top": ["2 O on 2 cations at 1.82 Å, -1.21 e", "7 O on 3 cations at 1.92 Å, -1.28 e"], "bottom": ["2 O on 2 cations at 1.82 Å, -1.21 e", "7 O on 3 cations at 1.92 Å, -1.28 e"]}, "cell_A": [[5.813, 0.0, 0.0], [2.898, 11.894, 0.0], [0.0, 0.0, 21.7]], "fractional_positions": {"O": "0.7639 0.6598 0.6778; 0.1679 0.3920 0.6732; 0.5068 0.9664 0.6646; 0.9640 0.0656 0.6437; 0.3903 0.7907 0.6352; 0.9209 0.8511 0.6114; 0.2407 0.5695 0.6097; 0.7444 0.4995 0.6057; 0.4084 0.1685 0.5992; 0.2564 0.9881 0.5429; 0.4987 0.3553 0.5389; 0.0789 0.3152 0.5388; 0.8781 0.6776 0.5325; 0.7204 0.0068 0.5320; 0.4281 0.6716 0.5301; 0.0718 0.8285 0.4699; 0.7794 0.4933 0.4680; 0.6217 0.8225 0.4675; 0.4208 0.1850 0.4612; 0.0010 0.1449 0.4612; 0.2434 0.5121 0.4571; 0.0914 0.3316 0.4008; 0.7554 0.0006 0.3943; 0.2591 0.9307 0.3903; 0.5791 0.6491 0.3886; 0.1097 0.7094 0.3648; 0.5359 0.4346 0.3562; 0.9931 0.5337 0.3354; 0.3320 0.1082 0.3268; 0.7361 0.8403 0.3222", "Ga": "0.6848 0.8151 0.6587; 0.9937 0.5325 0.6526; 0.2033 0.9416 0.6267; 0.6781 0.0486 0.6172; 0.5040 0.6366 0.6155; 0.3117 0.3227 0.6067; 0.7667 0.4105 0.5372; 0.2203 0.1430 0.5305; 0.8391 0.8437 0.5281; 0.1822 0.6052 0.5250; 0.3177 0.8950 0.4750; 0.6608 0.6564 0.4719; 0.2793 0.3571 0.4695; 0.7330 0.0896 0.4628; 0.1881 0.1774 0.3933; 0.9958 0.8636 0.3844; 0.8217 0.4516 0.3828; 0.2966 0.5585 0.3732; 0.5061 0.9677 0.3474; 0.8152 0.6851 0.3413"}}, "notes_on_the_results": {"doubts": ["Any faces with which it leaves its phase are passed over, so its faces needn't be those that it has at other thicknesses.", "It was cut through a plane of cations, which left at least one face grooved or stepped, with its outer plane only partly filled. Its layers here are equal groups of cations in order of their heights as cut, and one may span two planes. Its faces have since rearranged, and a cation has moved by 1.6 Å.", "No barrier towards the lower film was calculated, so this one may only rest on a shoulder on the way there."]}, "run_times": ["a search of the faces with the learned potential PET-MAD, 5 runs (50 atoms): 289 to 997 s each on 16 vCPUs (AMD EPYC, Intel Xeon).", "relaxations with the learned potential PET-MAD, 4 runs (50 atoms): 70 to 86 s each on 8 vCPUs (AMD EPYC, Intel Xeon).", "a film's PBEsol single point in Quantum ESPRESSO (50 atoms): 630 s on 16 vCPUs (Intel Xeon).", "a crystal's PBEsol single point in Quantum ESPRESSO (10 atoms): 241 s on 8 vCPUs (AMD EPYC)."]}